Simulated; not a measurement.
{"material": "amorphous Ti₃₈Ge₃₃Ta₂₉ oxide", "nominal_atomic_percent": {"Ge": 10.49, "O": 68.2, "Ta": 9.22, "Ti": 12.08}, "how_its_cells_were_made": "The learned potential PET-MAD-S 1.6 cooled 6 melts of about 100 atoms (starting temperature 3600 to 4400 K) at 79 to 97 K/ps, with its pressure corrected to DFT's, to 45% of their starting temperature, and then to 300 K in a few ps. VASP, in r²SCAN+rVV10 without spin, then relaxed each glass's atoms and volume at 0 K. Springs kept the hot anions from pairing. So fast a quench leaves more disorder than a real glass has, and the composition may really crystallise or unmix.", "cell": "Number 5 of 6. One cell's values scatter about the glass's.", "atoms_in_the_cell": {"Ge": 10, "O": 69, "Ta": 10, "Ti": 12}, "structure": {"method": "A learned potential's quench, last relaxed in r²SCAN+rVV10 by our DFT code.", "cubic_cell_side_angstrom": 11.172, "positions_angstrom": {"Ge": [[1.33, 4.14, 3.81], [2.49, 4.89, 6.27], [4.87, 2.83, 5.35], [1.43, 2.3, 1.22], [9.25, 2.96, 9.75], [2.24, 10.58, 0.66], [10.65, 8.69, 7.7], [3.93, 10.6, 9.22], [4.95, 9.76, 2.44], [7.78, 3.73, 4.14]], "O": [[0.44, 10.77, 0.63], [9.54, 7.58, 8.39], [2.43, 0.93, 1.62], [2.95, 8.1, 9.23], [2.12, 5.28, 10.06], [10.59, 10.13, 8.73], [8.27, 2.97, 0.02], [5.96, 3.32, 9.26], [2.47, 10.77, 10.11], [1.3, 4.82, 7.52], [0.16, 9.06, 3.5], [2.09, 3.61, 2.3], [8.25, 4.93, 3.0], [4.27, 10.75, 3.73], [6.05, 1.23, 11.07], [6.5, 10.18, 1.67], [2.3, 5.46, 4.57], [3.68, 6.45, 0.27], [4.1, 4.08, 6.45], [8.02, 10.41, 7.38], [9.21, 10.72, 3.73], [10.33, 0.85, 6.69], [8.38, 2.22, 3.48], [7.76, 8.68, 5.05], [5.76, 8.01, 7.29], [6.8, 5.37, 7.35], [0.5, 6.48, 2.04], [6.05, 3.76, 4.34], [8.35, 4.49, 9.0], [5.68, 10.46, 5.93], [3.92, 2.61, 3.86], [8.53, 3.85, 5.73], [4.21, 3.47, 0.51], [4.98, 5.88, 8.97], [9.06, 0.31, 1.25], [10.9, 2.23, 1.66], [1.25, 2.13, 7.75], [3.88, 9.97, 1.1], [1.92, 0.19, 5.64], [3.27, 8.89, 5.57], [2.76, 7.75, 3.27], [7.61, 7.08, 9.99], [6.15, 5.0, 11.05], [10.07, 1.23, 9.86], [0.26, 7.12, 10.14], [5.38, 9.85, 9.9], [1.51, 3.24, 5.33], [1.6, 2.63, 10.72], [8.19, 10.74, 9.99], [3.4, 3.58, 8.97], [10.72, 3.86, 9.53], [10.22, 9.11, 6.06], [4.16, 1.45, 6.28], [1.06, 8.11, 7.33], [6.24, 3.01, 1.93], [5.35, 8.16, 2.97], [9.44, 5.95, 0.59], [11.1, 1.46, 4.22], [4.51, 5.33, 2.63], [10.83, 4.54, 3.53], [9.56, 8.9, 0.06], [6.2, 2.7, 6.72], [4.54, 1.03, 8.93], [3.28, 6.46, 6.93], [8.48, 2.17, 8.26], [3.53, 10.07, 7.62], [9.34, 7.4, 3.27], [1.78, 8.63, 0.75], [5.21, 6.39, 5.14]], "Ta": [[1.33, 3.51, 9.0], [4.08, 4.89, 10.4], [9.32, 0.35, 8.14], [9.83, 5.83, 2.43], [6.64, 10.71, 11.02], [9.52, 7.32, 10.36], [3.77, 10.74, 5.56], [9.55, 9.02, 4.34], [2.11, 7.22, 10.57], [9.8, 1.22, 2.9]], "Ti": [[4.56, 3.57, 2.42], [0.78, 1.51, 5.94], [6.85, 5.57, 9.43], [9.99, 10.83, 11.07], [4.31, 6.83, 3.61], [7.64, 3.7, 7.29], [1.23, 8.05, 2.48], [6.46, 3.08, 0.16], [2.82, 8.25, 7.25], [6.85, 9.29, 6.47], [4.74, 2.56, 8.13], [5.25, 6.33, 6.93]]}}, "density": {"method": "The volume that VASP's r²SCAN+rVV10 gave after the learned potential's quench.", "known_error": "It was 4% from the measured density (root mean square) in 45 oxide glasses and dense films.", "g_per_cm3": 5.02}, "thermal_conductivity": {"method": "Calculated by the harmonic theory of Allen and Feldman, in r²SCAN+rVV10 without spin, by our plane-wave PAW DFT code. That relaxed the cell's atoms again at its volume, to 0.003 eV/Å, and found its force constants by perturbation theory, at 500 eV and Γ. They were interpolated to 4×4×4 wavevectors, with the long-ranged forces of the Born charges. A mode's diffusivity sums its couplings to the others by the heat flux, and we gave that sum's delta function a Gaussian's standard deviation of 1.1 meV, which is four spacings of the lower half of the modes. The modes have Bose–Einstein statistics, and the structure is frozen at every temperature. Anharmonicity, the long free paths of sound waves, any electrons' heat and a film's interfaces are left out.", "known_error": "It usually reads low, and it failed its check on films. For about 55 bulk oxide glasses at room temperature, it gave a median 0.8 of the measured value, and 0.65 to 1.1 for eight in ten. About a quarter of those were measured as diffusivities, which we multiplied by our own heat capacities. For 19 oxide and nitride films the median was 0.8 too, but that range was 0.5 to 1.6, and it predicted the changes between one laboratory's films no better than assuming none. In–Zn and In–Ga–Zn oxides read 0.45 to 0.75, and no oxide of Hf or Zr could be checked. Other temperatures are nearly unchecked, and the cold values can be much lower still, as Si₃N₄'s was at 100 K.", "cautions": ["Some of these results are doubtful; see the notes after them."], "at_300_k_w_per_m_k": 0.72, "along_x_y_and_z_at_300_k_w_per_m_k": [0.686, 0.699, 0.775], "by_temperature_w_per_m_k": {"100 K": 0.387, "150 K": 0.515, "200 K": 0.605, "250 K": 0.671, "300 K": 0.72, "400 K": 0.787, "500 K": 0.826, "600 K": 0.851}, "notes_on_the_results": {"cautions": ["In this cell, some interpolated modes away from Γ are imaginary, and are left out."]}}, "dielectric_response": {"method": "Perturbation theory in r²SCAN+rVV10 by our DFT code, on a shifted 2×2×2 mesh, with the ions' part from the harmonic modes at Γ. One soft mode can dominate that part in a cell.", "known_error": "These weren't themselves checked against measurements. In 356 oxide cells both constants were a median 2% above those of a method in VASP, whose static constant erred by about 25% against measured oxides. That one was 1.6 to 1.8 times too high for five of nine films with much La or Zr, and only 0.4 to 0.6 of the four highest measured constants, those of Nb₂O₅, SrTa₂O₆, LaLuO₃ and a bismuth borate.", "electronic_dielectric_constant": 3.94, "static_dielectric_constant": 14.6, "mean_born_charges_e": {"Ge": 3.96, "O": -2.28, "Ta": 6.0, "Ti": 4.81}}, "run_times": ["r²SCAN+rVV10 relaxation, perturbation theory with a field and Allen–Feldman sums in our DFT code (101 atoms): 634 s on 16 vCPUs (AMD EPYC)."]}